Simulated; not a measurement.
{"formula": "Ti3VPd", "space_group": "Ima2", "property": "plasma frequency and Fermi velocity", "method": {"name": "r²SCAN", "program": "The DFT code and BoltzTraP2 26.3.1", "known_error": "In our tests on 28 metals, its plasma frequencies missed the measured ones by 13% in the median and were mostly too high, most of all in the magnets Fe and FeSn, at 1.7 and 2.6 times the measured."}, "notes": ["BoltzTraP2 interpolated the bands from 1586 irreducible k-points. The sums over the Fermi surface are at 300 K, without spin–orbit coupling. The plasma frequency is Drude's, unscreened. All electrons are taken to have one mean free path λ, which isn't calculated. Correlations that make electrons heavier are left out.", "These are the figures of the magnetic order that is given, and can change much with that order.", "The remaining notes are on the crystal's structure and ground state.", "r²SCAN can give a metal moments that are too large, or that the real one lacks, and can choose the wrong order."], "structure": {"cell": {"a": 4.705, "b": 12.959, "c": 5.288}, "sites": [["Ti", "4b", 0.25, 0.0652, 0], ["Ti", "4b", 0.25, 0.1989, 0.4905], ["Ti", "4b", 0.25, 0.6648, 0.6913], ["V", "4a", 0, 0, 0.4692], ["Pd", "4b", 0.25, 0.6401, 0.2327]], "relaxed_in": "r²SCAN", "starting_structure": "a calculated one from the Alexandria database"}, "values": {"plasma_frequency_eV": 1.72, "rms_fermi_velocity_1e5_m_per_s": 1.55, "resistivity_times_mean_free_path_1e-16_ohm_m2": 28.7, "lowest_plasma_frequency_eV": 1.46, "highest_plasma_frequency_eV": 2.07, "resistivity_times_mean_free_path_along_best_axis_1e-16_ohm_m2": 20.3, "resistivity_times_mean_free_path_along_worst_axis_1e-16_ohm_m2": 38.8, "spin_polarisation_of_current_percent": 50}, "ground_state": {"method": "r²SCAN", "program": "dft", "energy_above_hull_meV_per_atom": 75, "magnetic_order": "ferrimagnetic"}, "notes_on_the_results": {"notes": ["The plasma frequency is 2.07 eV along a, 1.55 along c and 1.46 along b, with a root mean square of 1.72.", "The resistivity times λ is 20.3 × 10⁻¹⁶ Ω m² along a, 34.1 along c and 38.8 along b, with a harmonic mean of 28.7.", "The mean plasma frequency is 1.49 eV for the majority spin and 0.86 eV for the minority spin, which add in squares. In these sums the two spins have 0.39 and 0.37 states per eV and atom, with root-mean-square velocities of 1.88 and 1.10 × 10⁵ m/s. With one relaxation time, the current's spin polarisation is 50%, in favour of the majority spin."]}, "run_times": {"this_property": ["r²SCAN single point with band energies, 9 runs (10 atoms, 576 k-points, spin-polarised): from 31 s (bands at 93 k-points) to 2.1 min (bands at 249 k-points) on 16 vCPUs, summing to 11 min.", "BoltzTraP2, band interpolation and Boltzmann transport, 4 runs (10 atoms): from 7 s (19 bands, 93 irreducible k-points) to 18 s (20 bands, 1,586 irreducible k-points) on 4 vCPUs (Intel Xeon), summing to 42 s.", "Together these used 3.1 vCPU-hours."]}}